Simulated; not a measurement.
{"formula": "Sc2TeSe", "space_group": "R-3m", "property": "relaxed structure and formation energy", "method": {"name": "r²SCAN", "program": "dft", "known_error": "On compounds other than oxides and halides in our tests, it missed measured formation enthalpies by 0.06 eV per atom and volumes by 1.6% on average. Its competing phases and elements may have used any of our builds. Put on one zero, their energies agreed within 0.13 meV per atom in nine of ten, but about one magnetic run in fifty ended in another state."}, "notes": ["A learned potential took the relaxation's first steps, and DFT finished it. No distortion of lower symmetry was looked for, except any that an order of spins or orbitals brings, so the crystal may be unstable against one.", "The values with spin–orbit coupling rest on a further run, with no atom moved. All the others leave it out.", "The hull is built from a list of measured and predicted phases of these elements, in the same method. Most of those were relaxed by a learned potential and then loosely by DFT, which in a few left the potential's cell as it was.", "In our tests the cohesive energies of 22 transition metals missed by 0.4 eV per atom on average, and a compound carries its elements' errors in proportion.", "The states at the Fermi level are averaged over about 0.1 eV."], "caution": "Some of these results are doubtful; see the notes after them.", "values": {"formation_energy_eV_per_atom": -1.552, "energy_above_hull_meV_per_atom": 58, "cohesive_energy_eV_per_atom": 4.77, "band_gap_eV": 0.0, "states_at_fermi_level_per_eV_per_atom": 0.56, "unenhanced_sommerfeld_coefficient_mJ_per_K2_per_mol_of_atoms": 1.32, "density_g_per_cm3": 5.39, "volume_Å3_per_atom": 22.85, "magnetic_order": "none", "formation_energy_with_spin_orbit_eV_per_atom": -1.547, "band_gap_with_spin_orbit_eV": 0.0, "states_at_fermi_level_with_spin_orbit_per_eV_per_atom": 0.56, "dimensions_of_bonding": 3, "is_polar": false, "nearest_neighbours_Å": {"Sc–Se": 2.69, "Sc–Te": 3.0}, "neighbours": {"Sc": "3 Se at 2.69 Å, 3 Te at 3.00 Å and 3 Sc at 3.60 Å [ScSe₃Te₃ octahedron, angles 84 to 96°]", "Te": "6 Sc at 3.00 Å", "Se": "6 Sc at 2.69 Å"}, "lowest_mixture_of_other_formulas": [{"formula": "ScSe", "space_group": "P6_3/mmc", "share_of_atoms": 0.5, "formation_energy_eV_per_atom": -1.836, "structure_is_by_analogy": true}, {"formula": "ScTe", "space_group": "P6_3/mmc", "share_of_atoms": 0.5, "formation_energy_eV_per_atom": -1.342, "structure_is_from": "the Materials Project"}], "energy_above_that_mixture_meV_per_atom": 36}, "structure": {"cell": {"a": 4.001, "c": 19.777}, "sites": [["Sc", "6c", 0, 0, 0.2366], ["Te", "3a", 0, 0, 0], ["Se", "3b", 0, 0, 0.5]], "relaxed_in": "r²SCAN", "before_relaxation": {"source": "a calculated one from the Alexandria database", "space_group": "R-3m", "cell": {"a": 3.998, "c": 19.921}, "sites": [["Sc", "6c", 0, 0, 0.2366], ["Te", "3a", 0, 0, 0], ["Se", "3b", 0, 0, 0.5]]}}, "notes_on_the_results": {"notes": ["Through its 3 Te and 3 Se, Sc shares edges with 12 Sc, and corners with 6 Sc (Sc–Se/Te–Sc 180°).", "The formation energy is relative to hcp Sc (ferromagnetic in r²SCAN, unlike the real metal; the moments lower that metal by about 40 meV per Sc atom), trigonal Te and trigonal Se.", "The crystal lies 58 meV per atom above another structure of this formula, one built by analogy with a form of Sc₂CTe, in space group P6_3/mmc. That structure has a formation energy of −1.611 eV per atom and 22.6 Å³ per atom, and is listed with 8 atoms in its primitive cell. On its own mesh of k-points, that structure's gap is zero in r²SCAN.", "The ScSe in the mixture lies 33 meV per atom below a measured form, which is in space group Fm-3m (COD 1537916).", "No lower state came from starting with parallel or opposed spins."]}, "run_times": {"relaxation_and_ground_state": ["The learned potential PET-MAD, first guess at the structure, which DFT may not use (4 atoms): 13 s on 4 vCPUs (AMD EPYC).", "r²SCAN single point, 10 runs: from 6 s (4 atoms, 392 k-points, light settings) to 18 s (8 atoms, 196 k-points, spin-polarised, light settings) on 4 vCPUs (AMD EPYC), summing to 1.8 min.", "r²SCAN relaxation (4 atoms, 500 k-points, 5 steps): 7 s on 4 vCPUs (AMD EPYC).", "r²SCAN relaxation (4 atoms, 2,704 k-points, 3 steps): 10 s on 16 vCPUs (AMD EPYC).", "r²SCAN single point with band energies (4 atoms, 500 k-points, bands at 213 k-points): 10 s on 4 vCPUs (AMD EPYC).", "r²SCAN single point with density of states (4 atoms, 1,372 k-points): 12 s on 4 vCPUs (AMD EPYC).", "r²SCAN+SOC single point with density of states (4 atoms, 1,372 k-points): 11 s on 16 vCPUs (AMD EPYC).", "Together these used 15 vCPU-minutes."]}}